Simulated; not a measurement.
{"formula": "TlSe", "space_group": "I4/mcm", "property": "the elastic constants, and the bulk, shear and Young's moduli, in a hybrid", "method": {"name": "small strains in a hybrid, starting from the crystal as relaxed in PBE0", "program": "dft", "run_in": "PBE0", "as_run": ["The DFT code strained the relaxed crystal in PBE0. Its stresses are corrected for a coarse k-mesh by runs of r²SCAN."], "in_general": "The crystal is strained slightly along each independent direction, in the hybrid that relaxed it and its own magnetic order. Each cell's atoms are relaxed on a coarse k-mesh, and r²SCAN's change of stress on a fine one corrects for that, except in a magnetic or correlated insulator, or where a strain nearly closes r²SCAN's gap. The moduli are Hill's means at 0 K. The DFT code relaxes the crystal and each strained cell's atoms, and gives the stresses. Our own scripts combine them and fit the constants."}, "notes": ["The DFT code strained the relaxed crystal in PBE0. Its stresses are corrected for a coarse k-mesh by runs of r²SCAN."], "values": {"bulk_modulus_in_GPa": 24, "shear_modulus_in_GPa": 12, "Young's_modulus_in_GPa": 30}, "structure": {"cell": {"a": 8.173, "c": 7.068}, "sites": [["Tl", "4a", 0, 0, 0.25], ["Tl", "4b", 0, 0.5, 0.25], ["Se", "8h", 0.1744, 0.6744, 0]], "relaxed_in": "PBE0", "starting_structure": "a measured one from the Crystallography Open Database"}, "notes_on_the_results": {"notes": ["Elastic constants in GPa (atoms relaxed under strains of about 1%, x along a and y in the plane of a and b): C₁₁ = 37.6, C₁₂ = 14.5, C₁₃ = 12.0, C₃₃ = 69.5, C₄₄ = 8.8, C₆₆ = 10.3.", "A polycrystal, by Hill's mean: bulk modulus 24.0 GPa, shear modulus 11.8 GPa, Young's modulus 30.5 GPa, Poisson's ratio 0.29.", "Held at the hybrid's lattice and not its own, and with its atoms relaxed, r²SCAN gives a bulk modulus of 26.0 GPa and a shear modulus of 12.5 GPa."]}, "run_times": {"this_calculation": ["r²SCAN relaxation in a fixed cell for the elastic constants, 5 runs (8 atoms, 6×6×6 k-mesh): from 9 s (4 steps) to 63 s (5 steps) on 16 vCPUs, summing to 2.1 min.", "PBE0 relaxation in a fixed cell for the elastic constants, 4 runs (8 atoms, 32 k-points): from 58 s (2 steps) to 3.6 min (3 steps) on 16 vCPUs, summing to 6.8 min.", "r²SCAN single point for the elastic constants, 8 runs (8 atoms): from 4 s (32 k-points) to 37 s (6×6×6 k-mesh) on 4 vCPUs, summing to 2.1 min.", "Together these used 2.5 vCPU-hours."]}}